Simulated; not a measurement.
{"formula": "HfZrCo2Sb2", "space_group": "Pm", "property": "Bader charges", "method": {"name": "r²SCAN, with Bader's analysis of the density", "program": "our DFT code", "known_error": "In our tests on over 100 crystals, our DFT code's and VASP's mean charges of an element differed by 0.01 e in the median, and by about 0.3 e at most, in perchlorates, where our DFT code's match a calculation with all the electrons."}, "notes": ["A Bader charge is not an oxidation state: in a salt it's usually smaller, and in an alloy it also counts how the atoms share the space.", "Our own script averages the atoms' charges, and gives any maximum of the density on a bond between two like atoms of a non-metal or metalloid to those atoms.", "The values leave out spin–orbit coupling.", "The remaining notes are on the crystal's structure and ground state.", "The gap in r²SCAN is typically 20 to 30% too narrow, by our tests."], "values": {"mean_charges_e": {"Hf": 1.56, "Zr": 1.51, "Co": -0.95, "Sb": -0.59}, "mean_basin_volumes_Å3": {"Hf": 14.6, "Zr": 14.5, "Co": 15.7, "Sb": 25.1}}, "structure": {"cell": {"a": 8.552, "b": 4.275, "c": 12.828, "beta": 109.47}, "sites": [["Hf", "1a", 0, 0, 0], ["Hf", "1a", 0.25, 0, 0.4999], ["Hf", "1a", 0.5, 0, 0.9996], ["Hf", "1b", 0.125, 0.5, 0.7499], ["Zr", "1a", 0.7501, 0, 0.5], ["Zr", "1b", 0.3749, 0.5, 0.2497], ["Zr", "1b", 0.6252, 0.5, 0.75], ["Zr", "1b", 0.8751, 0.5, 0.2501], ["Co", "1a", 0.1876, 0, 0.8749], ["Co", "1a", 0.4367, 0, 0.3751], ["Co", "1a", 0.6878, 0, 0.8756], ["Co", "1a", 0.9387, 0, 0.3754], ["Co", "1b", 0.0622, 0.5, 0.124], ["Co", "1b", 0.3116, 0.5, 0.6249], ["Co", "1b", 0.5618, 0.5, 0.1238], ["Co", "1b", 0.8138, 0.5, 0.6256], ["Sb", "1a", 0.1249, 0, 0.2497], ["Sb", "1a", 0.3737, 0, 0.7499], ["Sb", "1a", 0.6246, 0, 0.2491], ["Sb", "1a", 0.8769, 0, 0.7509], ["Sb", "1b", 0.0017, 0.5, 0.5007], ["Sb", "1b", 0.2496, 0.5, 0.999], ["Sb", "1b", 0.4987, 0.5, 0.5001], ["Sb", "1b", 0.75, 0.5, 0.9999]], "relaxed_in": "r²SCAN", "starting_structure": "a calculated one from the Open Quantum Materials Database"}, "ground_state": {"method": "r²SCAN", "program": "our DFT code", "energy_above_hull_meV_per_atom": 0, "magnetic_order": "none"}, "run_times": {"this_property": ["Our DFT code, r²SCAN single point with Bader charges (24 atoms, 100 k-points): 89 s on 16 vCPUs (AMD EPYC)."]}}